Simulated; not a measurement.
{"formula": "Mg4HgS5", "space_group": "R3m", "property": "point defect", "of": {"defect": "Hg on Mg's site", "site": ["Mg", "3a", 0, 0, 0.3988]}, "method": {"name": "HSE06 supercell at one k-point, with the atoms held where r²SCAN left them after a search in PBEsol, and corrected for its size", "program": "VASP 6.6.1, with our DFT code for the band gap and the permittivities, and pydefect 0.10.1 for the correction"}, "notes": ["An electron that might trap itself beside it wasn't sought. Only the nearest neighbours are listed, so longer bonds may be left out.", "The remaining notes are on the crystal's structure and ground state.", "The gap in r²SCAN is typically 20 to 30% too narrow, by our tests."], "values": {"host_band_gap_eV": 2.28, "stable_charges": [0], "transition_levels": []}, "structure": {"cell": {"a": 4.044, "c": 49.432}, "sites": [["Mg", "3a", 0, 0, 0], ["Mg", "3a", 0, 0, 0.1969], ["Mg", "3a", 0, 0, 0.3988], ["Mg", "3a", 0, 0, 0.7978], ["Hg", "3a", 0, 0, 0.597], ["S", "3a", 0, 0, 0.1472], ["S", "3a", 0, 0, 0.3492], ["S", "3a", 0, 0, 0.5454], ["S", "3a", 0, 0, 0.7482], ["S", "3a", 0, 0, 0.9505]], "relaxed_in": "r²SCAN", "starting_structure": "a calculated one from the Alexandria database"}, "ground_state": {"method": "r²SCAN", "program": "our DFT code", "energy_above_hull_meV_per_atom": 38, "magnetic_order": "none"}, "notes_on_the_results": {"notes": ["Charges from +2 to −2 were calculated, in a supercell of 70 atoms whose images lie 10.7 Å apart. There, at one mean-value k-point, away from Γ, VASP relaxed 19 defect structures with PBEsol, and then, with r²SCAN, the best at each charge that the defect held. A relaxation stops, often at its first step in the second functional, once it is predicted to gain under 4 meV more in the first or 8 meV in the second, and that gain is counted. One that runs out of steps may have up to 50 meV left. The size correction (after Kumagai and Oba) uses a static permittivity of 7.3 to 8.7 by axis. Of three sites it is on the one that is lowest at a charge of 0, by 0.00 and 0.00 eV in PBEsol. Its other charges were started only there, and on another site its levels may differ. Of the four sites that Mg has, only three were calculated.", "VASP then ran HSE06 on one of the defect's structures and on the perfect cell, with the atoms held. Those are the states that were stable in r²SCAN or might become so, and the hybrid hasn't tested any other charge. The valence-band top is the perfect cell's highest level, moved by r²SCAN's step from its k-point to the true top, and the gap of 2.3 eV is HSE06's by our DFT code. These values leave out spin–orbit coupling, which narrows the ground state's gap by 0.03 eV.", "The defect is neutral at every Fermi level, with no level found in the gap. No positive state was found to be stable in the gap. No negative state was found to be stable in the gap.", "Counting from the valence-band top, the study from r²SCAN's energies, in the same gap, has no level in the gap.", "At a charge of 0, it has 4 S at 2.59 Å, where Mg had 4 S at 2.46 Å."], "on_the_method": {"known_error": "This sort of defect wasn't checked systematically, but donors' levels deeper than 0.1 eV were 0.3 eV from measured ones on average, and anion vacancies' 0.5 eV."}}, "run_times": {"this_property": ["Our DFT code, r²SCAN single point (10 atoms, 49 k-points): 8 s on 4 vCPUs (AMD EPYC).", "Our DFT code, HSE06 single point (10 atoms, 49 k-points): 19 s on 16 vCPUs (Intel Xeon).", "Our DFT code, r²SCAN single point with band energies (10 atoms, 100 k-points, bands at 4 k-points): 6 s on 4 vCPUs (AMD EPYC).", "Our DFT code, r²SCAN DFPT Γ-point phonons, permittivity and Born charges with their ground state (10 atoms, 100 k-points, further k-points of its own for the field's response): 55 s on 16 vCPUs (AMD EPYC).", "pydefect, finite-size charge corrections, 14 runs: 2 to 4 s each on 4 vCPUs (AMD EPYC), summing to 36 s.", "Its runs, timed or not, include those on the perfect crystal, and the semilocal search for the defect's structures."]}}